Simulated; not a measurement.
{"material": "Cu(001) on SrSnO₃(001) (orthorhombic perovskite structure)", "family": "metal films on oxides and halides", "design": {"metal": "Cu(001)", "substrate": "SrSnO3(001)"}, "interface": "Cu(001) on SrSnO₃(001) (orthorhombic perovskite structure)", "metal_structure": "fcc", "model": "A clean film on a clean face, at 0 K. It is strained to a common cell with at least six of its atoms to a layer, and never to a smaller one or a multiple of that, even where the two lattices match, so it usually meets the face at many different sites. The work of adhesion is the work to part them, or twice the metal's surface energy if that is less. The contact angle follows from it by the Young–Dupré equation.", "method": "r²SCAN+rVV10 with PAW at 450 eV, in the DFT code. The learned potential PET-MAD searched for the face's reconstruction and the film's placing, and DFT relaxed the lowest that it found, with the ceramic's lower half held and the film's outer layers rigid. There is no dipole correction. Each material's crystal and surface energy, and an insulator's band edges, were calculated once beforehand, and aren't among this design's timed runs.", "check_against_measurements": {"summary": "The work of adhesion was compared with published wetting, mostly read at second hand (Harding 1970, Ogino 1973, Li 1992, Gladkikh 2015, and others). Nearly all is of liquid drops, whose works were divided by 0.78, the median ratio of the liquids' measured tensions to the calculated surface energies. On 46 pairs, changes were 0.73 J/m² off, against 0.84 for predicting none, but changes of substrate alone were no better than predicting none, and Fe, Co and Ni on silica came out about 1 J/m² too low. So the least change is supported only for a change of metal. A single contact angle, fitted to all pairs, does better, at 0.60. Pairs that reacted in the laboratory were left out, though some are allowed here, such as Ti on MgO. The angle was not scored, and the height and the barrier are unchecked. Three pairs that were found later, on Y₂O₃ and BaTiO₃, were missed by 0.4 to 0.6 J/m², and leave those figures nearly as they are. Only 16 of the listed crystals were compared, so the rest are unchecked, as are films of Sb, Bi and compounds.", "properties": {"work of adhesion": {"bar": "missed, with an error in a change of 0.73 J/m² where at most 0.45 was allowed, and 73% of signs right where 80% were needed", "least_change_taken_as_resolved": "0.8 J/m²"}}, "failed": {"a work of adhesion's change between two substrates": "an error in a change of 0.68 J/m², against a bar of 0.45 and 0.60 for predicting no change"}}, "warnings": ["A barrier below about 1 eV may be no barrier at all, since r²SCAN's Fermi level stops near its own conduction edge, which lies up to 0.8 eV below HSE06's."], "work_of_adhesion_J_per_m2": 1.58, "work_to_part_J_per_m2": 1.58, "work_to_part_before_sides_relax_J_per_m2": 2.46, "work_to_part_by_PET_MAD_J_per_m2": 1.28, "given_back_as_sides_relax_J_per_m2": {"film": 0.05, "ceramic": 0.83}, "contact_angle_degrees": 103, "metal_surface_energy_J_per_m2": 2.02, "ceramic_surface_energy_mean_of_both_faces_J_per_m2": 1.62, "first_layer_above_highest_ceramic_atom_angstrom": 1.49, "first_layer_to_nearest_ceramic_atom": {"Cu–O": {"least_angstrom": 1.88, "mean_angstrom": 2.38, "film_atoms": 15, "film_atoms_near_the_least": 9, "near_means_within_angstrom": 0.35}, "Cu–Sr": {"least_angstrom": 3.03, "mean_angstrom": 3.46, "film_atoms": 15, "film_atoms_near_the_least": 7, "near_means_within_angstrom": 0.35}, "Cu–Sn": {"least_angstrom": 2.62, "mean_angstrom": 3.29, "film_atoms": 15, "film_atoms_near_the_least": 3, "near_means_within_angstrom": 0.35}}, "in_the_top_angstrom_of_a_cell_of_the_bare_face": "3 O and 2 Sr", "area_angstrom2": 92.2, "film_principal_strains": [0.0147, -0.0449], "angle_as_laid_between_film_shortest_in_plane_bond_and_face_shortest_repeat_degrees": 25.2, "k_mesh": [5, 2, 1], "electron_barrier_with_HSE06_edges_eV": 0.48, "ceramic_HSE06_gap_on_its_mesh_eV": 3.64, "barrier_range_over_the_middle_atoms_eV": 0.35, "barrier_definition": "The bulk's HSE06 conduction edge, lined up on the electrostatic potential at the slab's middle atoms, less the slab's r²SCAN+rVV10 Fermi level. The range is the span of those atoms' line-ups. That span is between single sites of a thin, relaxed slab, and isn't the mean's error. In 173 test designs the innermost atoms alone moved the mean by at most about 0.25 eV.", "bulk_HSE06_and_r2SCAN_edges_seconds_on_16_CPUs": 79, "crystals": ["SrSnO₃ is indexed in Pnma, with a = 5.713 Å, b = 8.066 Å, c = 5.703 Å, as DFT relaxed it. It started from the Crystallography Open Database's entry 9014162, which PET-MAD relaxed first."], "structure_relaxed_by_PET_MAD": {"cell_angstrom": [[5.713, 0.0, 0.0], [0.0, 16.132, 0.0], [0.0, 0.0, 28.832]], "elements": ["O", "O", "O", "O", "O", "O", "Sr", "Sr", "Sn", "Sn", "Sn", "Sn", "Sr", "Sr", "O", "O", "O", "O", "O", "O", "O", "O", "O", "O", "O", "O", "Sr", "Sr", "Sn", "Sn", "Sn", "Sn", "Sr", "Sr", "O", "O", "O", "O", "O", "O", "O", "O", "O", "O", "O", "O", "Sr", "Sr", "Sn", "Sn", "Sn", "Sn", "Sr", "Sr", "O", "O", "O", "O", "O", "O", "O", "O", "O", "O", "O", "O", "Sr", "Sr", "Sn", "Sn", "Sn", "Sn", "Sr", "Sr", "O", "O", "O", "O", "O", "O", "Cu", "Cu", "Cu", "Cu", "Cu", "Cu", "Cu", "Cu", "Cu", "Cu", "Cu", "Cu", "Cu", "Cu", "Cu", "Cu", "Cu", "Cu", "Cu", "Cu", "Cu", "Cu", "Cu", "Cu", "Cu", "Cu", "Cu", "Cu", "Cu", "Cu", "Cu", "Cu", "Cu", "Cu", "Cu", "Cu", "Cu", "Cu", "Cu", "Cu", "Cu", "Cu", "Cu", "Cu", "Cu", "Cu", "Cu", "Cu", "Cu", "Cu", "Cu", "Cu", "Cu", "Cu", "Cu", "Cu", "Cu", "Cu", "Cu", "Cu"], "positions_angstrom": [[4.584, 3.951, 5.5], [4.584, 12.017, 5.5], [4.584, 0.073, 5.5], [4.584, 8.139, 5.5], [2.585, 6.045, 6.09], [2.585, 14.111, 6.09], [0.027, 2.012, 6.402], [0.027, 10.078, 6.402], [2.982, 16.078, 6.592], [2.982, 8.012, 6.592], [2.982, 4.078, 6.592], [2.982, 12.145, 6.592], [5.703, 6.045, 6.175], [5.703, 14.112, 6.175], [2.601, 2.013, 6.692], [2.601, 10.079, 6.692], [1.198, 4.247, 7.628], [1.198, 12.313, 7.628], [1.197, 7.845, 7.628], [1.197, 15.911, 7.628], [3.991, 4.28, 8.316], [3.991, 12.346, 8.316], [3.99, 7.815, 8.317], [3.99, 15.881, 8.317], [5.606, 2.014, 8.949], [5.606, 10.08, 8.949], [2.68, 6.046, 9.419], [2.68, 14.113, 9.419], [0.018, 0.004, 9.339], [0.018, 8.07, 9.339], [0.018, 4.025, 9.338], [0.018, 12.091, 9.338], [2.989, 2.015, 9.396], [2.989, 10.081, 9.396], [0.127, 6.048, 9.71], [0.127, 14.114, 9.71], [1.616, 3.747, 10.606], [1.616, 11.813, 10.606], [1.616, 0.286, 10.606], [1.616, 8.352, 10.606], [4.521, 3.774, 11.011], [4.507, 11.858, 11.044], [4.534, 0.231, 11.057], [4.538, 8.317, 11.051], [2.93, 6.049, 11.902], [2.919, 14.116, 11.94], [0.143, 2.028, 12.198], [0.154, 10.12, 12.162], [2.878, 0.001, 12.232], [2.885, 8.063, 12.208], [2.904, 4.034, 12.23], [2.864, 12.096, 12.248], [5.645, 5.956, 12.204], [5.586, 14.113, 12.226], [2.8, 2.017, 12.53], [2.751, 10.074, 12.577], [1.426, 4.267, 13.702], [1.213, 12.38, 13.5], [1.263, 7.694, 13.479], [1.256, 15.871, 13.525], [4.302, 4.352, 13.753], [4.117, 12.343, 13.925], [4.054, 7.858, 13.931], [4.096, 15.883, 13.942], [5.559, 2.012, 14.724], [5.614, 10.049, 14.71], [2.823, 5.986, 14.981], [2.688, 14.094, 14.968], [0.043, 16.182, 15.169], [0.057, 8.072, 15.044], [-0.083, 4.013, 15.317], [0.035, 12.078, 15.231], [2.9, 2.061, 14.934], [2.974, 10.078, 14.99], [5.429, 6.197, 15.74], [5.794, 14.182, 15.713], [3.65, 3.903, 16.377], [1.902, 11.922, 16.139], [1.848, 0.321, 16.319], [1.654, 8.291, 16.326], [8.67, 4.913, 17.905], [6.406, 3.855, 17.832], [9.792, 2.743, 17.903], [7.602, 7.09, 17.891], [10.977, 6.072, 17.761], [8.677, 10.352, 18.043], [6.389, 9.24, 17.859], [9.832, 8.229, 17.919], [7.49, 12.454, 17.941], [10.889, 11.361, 17.848], [8.581, 15.62, 17.823], [6.229, 14.548, 17.758], [9.762, 13.467, 17.944], [7.354, 17.756, 17.863], [10.789, 16.697, 17.884], [10.397, 4.414, 19.704], [8.027, 3.275, 19.692], [5.752, 2.226, 19.678], [9.234, 6.53, 19.675], [6.952, 5.475, 19.653], [10.397, 9.772, 19.706], [8.073, 8.686, 19.747], [5.785, 7.594, 19.702], [9.214, 11.937, 19.775], [6.903, 10.834, 19.728], [10.292, 15.122, 19.687], [8.025, 14.07, 19.681], [5.791, 12.998, 19.708], [9.165, 17.284, 19.691], [6.857, 16.169, 19.705], [8.628, 4.922, 21.552], [6.343, 3.847, 21.552], [9.771, 2.771, 21.552], [7.486, 7.073, 21.552], [10.914, 5.998, 21.552], [8.628, 10.3, 21.552], [6.343, 9.224, 21.552], [9.771, 8.149, 21.552], [7.486, 12.451, 21.552], [10.914, 11.375, 21.552], [8.628, 15.677, 21.552], [6.343, 14.602, 21.552], [9.771, 13.526, 21.552], [7.486, 17.828, 21.552], [10.914, 16.753, 21.552], [10.342, 4.385, 23.332], [8.057, 3.309, 23.332], [5.772, 2.234, 23.332], [9.2, 6.536, 23.332], [6.915, 5.46, 23.332], [10.342, 9.762, 23.332], [8.057, 8.687, 23.332], [5.772, 7.611, 23.332], [9.2, 11.913, 23.332], [6.915, 10.838, 23.332], [10.342, 15.14, 23.332], [8.057, 14.064, 23.332], [5.772, 12.989, 23.332], [9.2, 17.291, 23.332], [6.915, 16.215, 23.332]]}, "structure_relaxed_by_DFT": {"cell_angstrom": [[5.713, 0.0, 0.0], [0.0, 16.132, 0.0], [0.0, 0.0, 28.832]], "elements": ["O", "O", "O", "O", "O", "O", "Sr", "Sr", "Sn", "Sn", "Sn", "Sn", "Sr", "Sr", "O", "O", "O", "O", "O", "O", "O", "O", "O", "O", "O", "O", "Sr", "Sr", "Sn", "Sn", "Sn", "Sn", "Sr", "Sr", "O", "O", "O", "O", "O", "O", "O", "O", "O", "O", "O", "O", "Sr", "Sr", "Sn", "Sn", "Sn", "Sn", "Sr", "Sr", "O", "O", "O", "O", "O", "O", "O", "O", "O", "O", "O", "O", "Sr", "Sr", "Sn", "Sn", "Sn", "Sn", "Sr", "Sr", "O", "O", "O", "O", "O", "O", "Cu", "Cu", "Cu", "Cu", "Cu", "Cu", "Cu", "Cu", "Cu", "Cu", "Cu", "Cu", "Cu", "Cu", "Cu", "Cu", "Cu", "Cu", "Cu", "Cu", "Cu", "Cu", "Cu", "Cu", "Cu", "Cu", "Cu", "Cu", "Cu", "Cu", "Cu", "Cu", "Cu", "Cu", "Cu", "Cu", "Cu", "Cu", "Cu", "Cu", "Cu", "Cu", "Cu", "Cu", "Cu", "Cu", "Cu", "Cu", "Cu", "Cu", "Cu", "Cu", "Cu", "Cu", "Cu", "Cu", "Cu", "Cu", "Cu", "Cu"], "positions_angstrom": [[4.584, 3.951, 5.5], [4.584, 12.017, 5.5], [4.584, 0.073, 5.5], [4.584, 8.139, 5.5], [2.585, 6.045, 6.09], [2.585, 14.111, 6.09], [0.027, 2.012, 6.402], [0.027, 10.078, 6.402], [2.982, 16.078, 6.592], [2.982, 8.012, 6.592], [2.982, 4.078, 6.592], [2.982, 12.145, 6.592], [5.703, 6.045, 6.175], [5.703, 14.112, 6.175], [2.601, 2.013, 6.692], [2.601, 10.079, 6.692], [1.198, 4.247, 7.628], [1.198, 12.313, 7.628], [1.197, 7.845, 7.628], [1.197, 15.911, 7.628], [3.991, 4.28, 8.316], [3.991, 12.346, 8.316], [3.99, 7.815, 8.317], [3.99, 15.881, 8.317], [5.606, 2.014, 8.949], [5.606, 10.08, 8.949], [2.68, 6.046, 9.419], [2.68, 14.113, 9.419], [0.018, 0.004, 9.339], [0.018, 8.07, 9.339], [0.018, 4.025, 9.338], [0.018, 12.091, 9.338], [2.989, 2.015, 9.396], [2.989, 10.081, 9.396], [0.127, 6.048, 9.71], [0.127, 14.114, 9.71], [1.616, 3.747, 10.606], [1.616, 11.813, 10.606], [1.616, 0.286, 10.606], [1.616, 8.352, 10.606], [4.513, 3.767, 10.979], [4.495, 11.849, 11.009], [4.521, 0.241, 11.023], [4.523, 8.325, 11.02], [2.929, 6.052, 11.872], [2.917, 14.119, 11.903], [0.142, 2.024, 12.2], [0.151, 10.121, 12.169], [2.878, -0.002, 12.233], [2.883, 8.062, 12.211], [2.913, 4.038, 12.222], [2.865, 12.102, 12.241], [5.65, 5.976, 12.235], [5.582, 14.128, 12.261], [2.817, 2.018, 12.499], [2.766, 10.075, 12.546], [1.433, 4.273, 13.654], [1.214, 12.377, 13.453], [1.269, 7.715, 13.474], [1.262, 15.895, 13.514], [4.31, 4.36, 13.713], [4.131, 12.354, 13.874], [4.085, 7.835, 13.882], [4.116, 15.855, 13.888], [5.549, 2.014, 14.655], [5.654, 10.05, 14.657], [2.82, 5.996, 14.967], [2.692, 14.1, 14.957], [0.026, 16.193, 15.191], [0.052, 8.081, 15.072], [-0.074, 3.998, 15.293], [0.048, 12.067, 15.216], [2.893, 2.059, 14.912], [2.982, 10.067, 14.967], [5.484, 6.162, 15.674], [5.835, 14.158, 15.643], [3.678, 3.89, 16.323], [1.938, 11.932, 16.049], [1.888, 0.315, 16.279], [1.723, 8.26, 16.266], [8.703, 4.902, 17.846], [6.444, 3.827, 17.777], [9.805, 2.726, 17.854], [7.635, 7.071, 17.836], [11.009, 6.05, 17.718], [8.694, 10.307, 17.987], [6.407, 9.223, 17.787], [9.874, 8.208, 17.822], [7.528, 12.415, 17.864], [10.891, 11.34, 17.786], [8.623, 15.602, 17.76], [6.261, 14.53, 17.701], [9.788, 13.458, 17.873], [7.409, 17.74, 17.818], [10.816, 16.691, 17.809], [10.423, 4.39, 19.622], [8.064, 3.262, 19.626], [5.783, 2.202, 19.609], [9.27, 6.519, 19.6], [6.982, 5.453, 19.586], [10.418, 9.742, 19.638], [8.094, 8.667, 19.673], [5.82, 7.577, 19.622], [9.236, 11.914, 19.697], [6.93, 10.814, 19.648], [10.326, 15.102, 19.616], [8.051, 14.048, 19.598], [5.815, 12.97, 19.628], [9.19, 17.259, 19.623], [6.888, 16.15, 19.623], [8.654, 4.901, 21.462], [6.369, 3.825, 21.462], [9.797, 2.75, 21.462], [7.512, 7.052, 21.462], [10.94, 5.976, 21.462], [8.654, 10.278, 21.462], [6.369, 9.203, 21.462], [9.797, 8.127, 21.462], [7.512, 12.429, 21.462], [10.94, 11.354, 21.462], [8.654, 15.656, 21.462], [6.369, 14.58, 21.462], [9.797, 13.505, 21.462], [7.512, 17.807, 21.462], [10.94, 16.731, 21.462], [10.368, 4.363, 23.242], [8.083, 3.288, 23.242], [5.798, 2.212, 23.242], [9.226, 6.514, 23.242], [6.941, 5.438, 23.242], [10.368, 9.74, 23.242], [8.083, 8.665, 23.242], [5.798, 7.59, 23.242], [9.226, 11.891, 23.242], [6.941, 10.816, 23.242], [10.368, 15.118, 23.242], [8.083, 14.042, 23.242], [5.798, 12.967, 23.242], [9.226, 17.269, 23.242], [6.941, 16.193, 23.242]]}, "notes_on_the_results": {"warnings": ["The ceramic's top, from which the height is taken, is at its highest O, and 0.22 Å above the bare face's. Of the atoms in its outer 1 Å, 5 of 6 O have risen by 0.13 to 0.22 Å, 3 of 3 Sn have risen by 0.18 to 0.29 Å and 4 of 4 Sr have sunk by 0.23 to 0.48 Å. The rest have kept their heights within 0.1 Å.", "Relaxed from where they part, the two sides would give 1.66 J/m². The work to part is less, since a side lies lower when it's relaxed as it was first made."]}, "run_times": ["search of a film's placings with PET-MAD (140 atoms): 138 s on 16 vCPUs (Intel Xeon).", "r²SCAN+rVV10 relaxation of a slab, 5 runs (60 to 140 atoms): 90 to 1,112 s each on 16 vCPUs (AMD EPYC, Intel Xeon).", "r²SCAN+rVV10 levels of a slab (140 atoms): 168 s on 16 vCPUs (AMD EPYC)."]}